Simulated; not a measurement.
{"series": "the step X• + H₂ → X–H + H (X is the site's own atom), at the dangling bonds in a stack of SiO₂ on relaxed Si₀.₂₅Ge₀.₇₅(001)", "what_changes": "the site", "about": "These values are gathered from the members' own records, and the series may have further members that aren't given here. A pair of members is compared in the methods that have both. The methods disagree on it if two put it in opposite orders, each by more than any stated margin, and it's otherwise too close to tell if one is within that margin. Signs are counted likewise. A percentage is null where the mean size is within the margin. Agreement between methods doesn't show that they're right.", "quantities": [{"quantity": "the barrier from the start, in eV", "methods_and_checks": ["Plane-wave PAW DFT, with waves that fade out about a cutoff of 510 eV and end at 561, the one k-point (¼, ¼, ¼) and 0.01 eV of Gaussian smearing. A learned potential proposed each route, and r²SCAN and HSE06 each relaxed its ends and its elastic band, unless a member's note says otherwise. The other hybrids are single points on HSE06's path, and the other functionals on r²SCAN's. Each member has its own lowest route, so the partner atoms can differ, as well as what the series changes. A route has a start and an end. Each is this route's own local minimum, with the reactants or the products side by side, and their lowest form can lie well under it. A site alone was relaxed once from the clean stack's structure, with no search for lower forms. Against 10 measured activation energies of H₂'s reaction with dangling bonds and of the H's loss, with zero-point terms, HSE06 was 0.35 eV off on average (16% of their size). That missed our marks, but beat predicting no change between like cases. The others' mean misses were: HISS 0.36 eV (17%), r²SCAN 0.39 eV (18%). At the Si and Ge of a channel, its barriers counted from H₂ in the gas were on average 0.33 eV too low (21%), and its energies to free an H atom 0.48 eV too high (18%). Some of the measured barriers count from H₂ dissolved in the oxide, which could move that first error by 0.1 eV (6%) either way. Those are all in Si, SiGe, SiC or SiO₂, and no other material's, passivant's or step's energy was checked. On SiO₂ on relaxed Si₀.₂₅Ge₀.₇₅(001): The alloy's order has two planes of pure Ge and two of half Ge in turn, which a trend with depth will follow."], "members": [{"member": "a dangling bond on Ge, backed by two Ge and one Si, at H109, 0.5 Å into the Si₀.₂₅Ge₀.₇₅ from interface 2, relaxed Si₀.₂₅Ge₀.₇₅(001) under SiO₂", "note": "In HSE06 and r²SCAN the H that is given off ends bonded to Si10, and not as a free atom. In r²SCAN another route's start, with the reactants placed otherwise, lies 0.67 eV under this one's, so the barrier from there is that much higher.", "HSE06": 0.35, "HISS": 0.48, "LC-ωPBE": 0.63, "r²SCAN": 0.25, "r²SCAN+rVV10": 0.25, "RPBE": 0.21}, {"member": "a dangling bond on Ge, backed by two Ge and one Si, at H112, 0.5 Å into the Si₀.₂₅Ge₀.₇₅ from interface 2, relaxed Si₀.₂₅Ge₀.₇₅(001) under SiO₂", "note": "In HSE06 and r²SCAN the H that is given off ends bonded to Si15, and not as a free atom. In HSE06 the path passes a well of at least 0.43 eV, so it is more than one step, and only one of its tops was climbed. In r²SCAN the path passes a well of at least 0.63 eV, so it is more than one step, and only one of its tops was climbed.", "HSE06": 1.44, "HISS": 1.35, "LC-ωPBE": 1.3, "r²SCAN": 1.45, "r²SCAN+rVV10": 1.43, "RPBE": 1.7}, {"member": "a dangling bond on Ge, backed by two Si and one Ge, at H106, 0.9 Å into the Si₀.₂₅Ge₀.₇₅ from interface 1, relaxed Si₀.₂₅Ge₀.₇₅(001) under SiO₂", "note": "In HSE06 and r²SCAN the H that is given off ends bonded to Si97, and not as a free atom.", "HSE06": 0.75, "HISS": 0.89, "LC-ωPBE": 1.09, "r²SCAN": 0.65, "r²SCAN+rVV10": 0.66, "RPBE": 0.66}, {"member": "a dangling bond on Ge, backed by two Si and one Ge, at H107, 1.4 Å into the Si₀.₂₅Ge₀.₇₅ from interface 1, relaxed Si₀.₂₅Ge₀.₇₅(001) under SiO₂", "note": "In HSE06 and r²SCAN the H that is given off ends bonded to Si92, and not as a free atom.", "HSE06": 1.39, "HISS": 1.38, "LC-ωPBE": 1.29, "r²SCAN": 1.35, "r²SCAN+rVV10": 1.34, "RPBE": 1.49}], "agreement": {"margin": 0.05, "all methods": {"on_each_member's_sign": {"agree": 4, "disagree": 0}, "on_each_pair's_order": {"agree": 5, "disagree": 0, "too_close_to_tell": 1}}, "HISS against HSE06": {"on_each_member's_sign": {"agree": 4, "disagree": 0}, "on_each_pair's_order": {"agree": 5, "disagree": 0, "too_close_to_tell": 1}, "mean_difference": 0.0425, "mean_absolute_difference_as_percent_of_the_mean_size": 9.4, "mean_absolute_difference_in_changes_between_members_as_percent_of_their_mean_size": 21.2}, "LC-ωPBE against HSE06": {"on_each_member's_sign": {"agree": 4, "disagree": 0}, "on_each_pair's_order": {"agree": 5, "disagree": 0, "too_close_to_tell": 1}, "mean_difference": 0.095, "mean_absolute_difference_as_percent_of_the_mean_size": 21.9, "mean_absolute_difference_in_changes_between_members_as_percent_of_their_mean_size": 46.5}, "r²SCAN against HSE06": {"on_each_member's_sign": {"agree": 4, "disagree": 0}, "on_each_pair's_order": {"agree": 5, "disagree": 0, "too_close_to_tell": 1}, "mean_difference": -0.0575, "mean_absolute_difference_as_percent_of_the_mean_size": 6.4, "mean_absolute_difference_in_changes_between_members_as_percent_of_their_mean_size": 10.0}, "r²SCAN+rVV10 against HSE06": {"on_each_member's_sign": {"agree": 4, "disagree": 0}, "on_each_pair's_order": {"agree": 5, "disagree": 0, "too_close_to_tell": 1}, "mean_difference": -0.0625, "mean_absolute_difference_as_percent_of_the_mean_size": 6.4, "mean_absolute_difference_in_changes_between_members_as_percent_of_their_mean_size": 7.9}, "RPBE against HSE06": {"on_each_member's_sign": {"agree": 4, "disagree": 0}, "on_each_pair's_order": {"agree": 5, "disagree": 0, "too_close_to_tell": 1}, "mean_difference": 0.0325, "mean_absolute_difference_as_percent_of_the_mean_size": 15.0, "mean_absolute_difference_in_changes_between_members_as_percent_of_their_mean_size": 35.5}}}, {"quantity": "the reverse barrier, in eV", "methods_and_checks": ["Plane-wave PAW DFT, with waves that fade out about a cutoff of 510 eV and end at 561, the one k-point (¼, ¼, ¼) and 0.01 eV of Gaussian smearing. A learned potential proposed each route, and r²SCAN and HSE06 each relaxed its ends and its elastic band, unless a member's note says otherwise. The other hybrids are single points on HSE06's path, and the other functionals on r²SCAN's. Each member has its own lowest route, so the partner atoms can differ, as well as what the series changes. A route has a start and an end. Each is this route's own local minimum, with the reactants or the products side by side, and their lowest form can lie well under it. A site alone was relaxed once from the clean stack's structure, with no search for lower forms. Against 10 measured activation energies of H₂'s reaction with dangling bonds and of the H's loss, with zero-point terms, HSE06 was 0.35 eV off on average (16% of their size). That missed our marks, but beat predicting no change between like cases. The others' mean misses were: HISS 0.36 eV (17%), r²SCAN 0.39 eV (18%). At the Si and Ge of a channel, its barriers counted from H₂ in the gas were on average 0.33 eV too low (21%), and its energies to free an H atom 0.48 eV too high (18%). Some of the measured barriers count from H₂ dissolved in the oxide, which could move that first error by 0.1 eV (6%) either way. Those are all in Si, SiGe, SiC or SiO₂, and no other material's, passivant's or step's energy was checked. On SiO₂ on relaxed Si₀.₂₅Ge₀.₇₅(001): The alloy's order has two planes of pure Ge and two of half Ge in turn, which a trend with depth will follow."], "members": [{"member": "a dangling bond on Ge, backed by two Ge and one Si, at H109, 0.5 Å into the Si₀.₂₅Ge₀.₇₅ from interface 2, relaxed Si₀.₂₅Ge₀.₇₅(001) under SiO₂", "note": "In HSE06 and r²SCAN the H that is given off ends bonded to Si10, and not as a free atom. In r²SCAN another route's start, with the reactants placed otherwise, lies 0.67 eV under this one's, so the barrier from there is that much higher.", "HSE06": 1.03, "HISS": 1.25, "LC-ωPBE": 1.53, "r²SCAN": 0.92, "r²SCAN+rVV10": 0.91, "RPBE": 0.76}, {"member": "a dangling bond on Ge, backed by two Si and one Ge, at H107, 1.4 Å into the Si₀.₂₅Ge₀.₇₅ from interface 1, relaxed Si₀.₂₅Ge₀.₇₅(001) under SiO₂", "note": "In HSE06 and r²SCAN the H that is given off ends bonded to Si92, and not as a free atom.", "HSE06": 1.15, "HISS": 1.16, "r²SCAN": 1.13, "r²SCAN+rVV10": 1.11}], "agreement": {"margin": 0.05, "all methods": {"on_each_member's_sign": {"agree": 2, "disagree": 0}, "on_each_pair's_order": {"agree": 0, "disagree": 1}}, "HISS against HSE06": {"on_each_member's_sign": {"agree": 2, "disagree": 0}, "on_each_pair's_order": {"agree": 0, "disagree": 1}, "mean_difference": 0.115, "mean_absolute_difference_as_percent_of_the_mean_size": 10.6, "mean_absolute_difference_in_changes_between_members_as_percent_of_their_mean_size": 175.0}, "r²SCAN against HSE06": {"on_each_member's_sign": {"agree": 2, "disagree": 0}, "on_each_pair's_order": {"agree": 1, "disagree": 0}, "mean_difference": -0.065, "mean_absolute_difference_as_percent_of_the_mean_size": 6.0, "mean_absolute_difference_in_changes_between_members_as_percent_of_their_mean_size": 75.0}, "r²SCAN+rVV10 against HSE06": {"on_each_member's_sign": {"agree": 2, "disagree": 0}, "on_each_pair's_order": {"agree": 1, "disagree": 0}, "mean_difference": -0.08, "mean_absolute_difference_as_percent_of_the_mean_size": 7.3, "mean_absolute_difference_in_changes_between_members_as_percent_of_their_mean_size": 66.7}}}, {"quantity": "the reaction energy, in eV", "methods_and_checks": ["Plane-wave PAW DFT, with waves that fade out about a cutoff of 510 eV and end at 561, the one k-point (¼, ¼, ¼) and 0.01 eV of Gaussian smearing. A learned potential proposed each route, and r²SCAN and HSE06 each relaxed its ends and its elastic band, unless a member's note says otherwise. The other hybrids are single points on HSE06's path, and the other functionals on r²SCAN's. Each member has its own lowest route, so the partner atoms can differ, as well as what the series changes. A route has a start and an end. Each is this route's own local minimum, with the reactants or the products side by side, and their lowest form can lie well under it. A site alone was relaxed once from the clean stack's structure, with no search for lower forms. Against 10 measured activation energies of H₂'s reaction with dangling bonds and of the H's loss, with zero-point terms, HSE06 was 0.35 eV off on average (16% of their size). That missed our marks, but beat predicting no change between like cases. The others' mean misses were: HISS 0.36 eV (17%), r²SCAN 0.39 eV (18%). At the Si and Ge of a channel, its barriers counted from H₂ in the gas were on average 0.33 eV too low (21%), and its energies to free an H atom 0.48 eV too high (18%). Some of the measured barriers count from H₂ dissolved in the oxide, which could move that first error by 0.1 eV (6%) either way. Those are all in Si, SiGe, SiC or SiO₂, and no other material's, passivant's or step's energy was checked. On SiO₂ on relaxed Si₀.₂₅Ge₀.₇₅(001): The alloy's order has two planes of pure Ge and two of half Ge in turn, which a trend with depth will follow."], "members": [{"member": "a dangling bond on Ge, backed by two Ge and one Si, at H109, 0.5 Å into the Si₀.₂₅Ge₀.₇₅ from interface 2, relaxed Si₀.₂₅Ge₀.₇₅(001) under SiO₂", "note": "In HSE06 and r²SCAN the H that is given off ends bonded to Si10, and not as a free atom. In r²SCAN another route's start, with the reactants placed otherwise, lies 0.67 eV under this one's, so the barrier from there is that much higher.", "HSE06": -0.67, "HISS": -0.77, "LC-ωPBE": -0.9, "r²SCAN": -0.68, "r²SCAN+rVV10": -0.67, "RPBE": -0.54}, {"member": "a dangling bond on Ge, backed by two Si and one Ge, at H107, 1.4 Å into the Si₀.₂₅Ge₀.₇₅ from interface 1, relaxed Si₀.₂₅Ge₀.₇₅(001) under SiO₂", "note": "In HSE06 and r²SCAN the H that is given off ends bonded to Si92, and not as a free atom.", "HSE06": 0.24, "HISS": 0.22, "r²SCAN": 0.22, "r²SCAN+rVV10": 0.23}], "agreement": {"margin": 0.05, "all methods": {"on_each_member's_sign": {"agree": 2, "disagree": 0}, "on_each_pair's_order": {"agree": 1, "disagree": 0}}, "HISS against HSE06": {"on_each_member's_sign": {"agree": 2, "disagree": 0}, "on_each_pair's_order": {"agree": 1, "disagree": 0}, "mean_difference": -0.06, "mean_absolute_difference_as_percent_of_the_mean_size": 13.2, "mean_absolute_difference_in_changes_between_members_as_percent_of_their_mean_size": 8.8}, "r²SCAN against HSE06": {"on_each_member's_sign": {"agree": 2, "disagree": 0}, "on_each_pair's_order": {"agree": 1, "disagree": 0}, "mean_difference": -0.015, "mean_absolute_difference_as_percent_of_the_mean_size": 3.3, "mean_absolute_difference_in_changes_between_members_as_percent_of_their_mean_size": 1.1}, "r²SCAN+rVV10 against HSE06": {"on_each_member's_sign": {"agree": 2, "disagree": 0}, "on_each_pair's_order": {"agree": 1, "disagree": 0}, "mean_difference": -0.005, "mean_absolute_difference_as_percent_of_the_mean_size": 1.1, "mean_absolute_difference_in_changes_between_members_as_percent_of_their_mean_size": 1.1}}}, {"quantity": "the top's height over the separated reactants, with the site neutral, any molecule in the gas and any carrier at the band edge of Si₀.₂₅Ge₀.₇₅, in eV", "methods_and_checks": ["Plane-wave PAW DFT, with waves that fade out about a cutoff of 510 eV and end at 561, the one k-point (¼, ¼, ¼) and 0.01 eV of Gaussian smearing. A learned potential proposed each route, and r²SCAN and HSE06 each relaxed its ends and its elastic band, unless a member's note says otherwise. The other hybrids are single points on HSE06's path, and the other functionals on r²SCAN's. Each member has its own lowest route, so the partner atoms can differ, as well as what the series changes. A route has a start and an end. Each is this route's own local minimum, with the reactants or the products side by side, and their lowest form can lie well under it. A site alone was relaxed once from the clean stack's structure, with no search for lower forms. Against 10 measured activation energies of H₂'s reaction with dangling bonds and of the H's loss, with zero-point terms, HSE06 was 0.35 eV off on average (16% of their size). That missed our marks, but beat predicting no change between like cases. The others' mean misses were: HISS 0.36 eV (17%), r²SCAN 0.39 eV (18%). At the Si and Ge of a channel, its barriers counted from H₂ in the gas were on average 0.33 eV too low (21%), and its energies to free an H atom 0.48 eV too high (18%). Some of the measured barriers count from H₂ dissolved in the oxide, which could move that first error by 0.1 eV (6%) either way. Those are all in Si, SiGe, SiC or SiO₂, and no other material's, passivant's or step's energy was checked. On SiO₂ on relaxed Si₀.₂₅Ge₀.₇₅(001): The alloy's order has two planes of pure Ge and two of half Ge in turn, which a trend with depth will follow."], "members": [{"member": "a dangling bond on Ge, backed by two Ge and one Si, at H109, 0.5 Å into the Si₀.₂₅Ge₀.₇₅ from interface 2, relaxed Si₀.₂₅Ge₀.₇₅(001) under SiO₂", "note": "In HSE06 and r²SCAN the H that is given off ends bonded to Si10, and not as a free atom. In r²SCAN another route's start, with the reactants placed otherwise, lies 0.67 eV under this one's, so the barrier from there is that much higher.", "HSE06": 1.06, "HISS": 1.18, "LC-ωPBE": 1.38, "r²SCAN": 0.92, "r²SCAN+rVV10": 0.83, "RPBE": 1.16}, {"member": "a dangling bond on Ge, backed by two Ge and one Si, at H112, 0.5 Å into the Si₀.₂₅Ge₀.₇₅ from interface 2, relaxed Si₀.₂₅Ge₀.₇₅(001) under SiO₂", "note": "In HSE06 and r²SCAN the H that is given off ends bonded to Si15, and not as a free atom. In HSE06 the path passes a well of at least 0.43 eV, so it is more than one step, and only one of its tops was climbed. In r²SCAN the path passes a well of at least 0.63 eV, so it is more than one step, and only one of its tops was climbed.", "HSE06": 1.45, "HISS": 1.35, "LC-ωPBE": 1.32, "r²SCAN": 1.42, "r²SCAN+rVV10": 1.33, "RPBE": 1.8}, {"member": "a dangling bond on Ge, backed by two Si and one Ge, at H106, 0.9 Å into the Si₀.₂₅Ge₀.₇₅ from interface 1, relaxed Si₀.₂₅Ge₀.₇₅(001) under SiO₂", "note": "In HSE06 and r²SCAN the H that is given off ends bonded to Si97, and not as a free atom.", "HSE06": 0.8, "HISS": 0.92, "LC-ωPBE": 1.14, "r²SCAN": 0.65, "r²SCAN+rVV10": 0.56, "RPBE": 0.85}, {"member": "a dangling bond on Ge, backed by two Si and one Ge, at H107, 1.4 Å into the Si₀.₂₅Ge₀.₇₅ from interface 1, relaxed Si₀.₂₅Ge₀.₇₅(001) under SiO₂", "note": "In HSE06 and r²SCAN the H that is given off ends bonded to Si92, and not as a free atom.", "HSE06": 1.59, "HISS": 1.53, "LC-ωPBE": 1.48, "r²SCAN": 1.5, "r²SCAN+rVV10": 1.39, "RPBE": 1.97}], "agreement": {"margin": 0.05, "all methods": {"on_each_member's_sign": {"agree": 4, "disagree": 0}, "on_each_pair's_order": {"agree": 5, "disagree": 1}}, "HISS against HSE06": {"on_each_member's_sign": {"agree": 4, "disagree": 0}, "on_each_pair's_order": {"agree": 6, "disagree": 0}, "mean_difference": 0.02, "mean_absolute_difference_as_percent_of_the_mean_size": 8.2, "mean_absolute_difference_in_changes_between_members_as_percent_of_their_mean_size": 30.4}, "LC-ωPBE against HSE06": {"on_each_member's_sign": {"agree": 4, "disagree": 0}, "on_each_pair's_order": {"agree": 5, "disagree": 1}, "mean_difference": 0.105, "mean_absolute_difference_as_percent_of_the_mean_size": 18.4, "mean_absolute_difference_in_changes_between_members_as_percent_of_their_mean_size": 66.7}, "r²SCAN against HSE06": {"on_each_member's_sign": {"agree": 4, "disagree": 0}, "on_each_pair's_order": {"agree": 6, "disagree": 0}, "mean_difference": -0.103, "mean_absolute_difference_as_percent_of_the_mean_size": 8.4, "mean_absolute_difference_in_changes_between_members_as_percent_of_their_mean_size": 14.9}, "r²SCAN+rVV10 against HSE06": {"on_each_member's_sign": {"agree": 4, "disagree": 0}, "on_each_pair's_order": {"agree": 6, "disagree": 0}, "mean_difference": -0.198, "mean_absolute_difference_as_percent_of_the_mean_size": 16.1, "mean_absolute_difference_in_changes_between_members_as_percent_of_their_mean_size": 14.1}, "RPBE against HSE06": {"on_each_member's_sign": {"agree": 4, "disagree": 0}, "on_each_pair's_order": {"agree": 6, "disagree": 0}, "mean_difference": 0.22, "mean_absolute_difference_as_percent_of_the_mean_size": 18.0, "mean_absolute_difference_in_changes_between_members_as_percent_of_their_mean_size": 44.9}}}, {"quantity": "the reaction energy between the separated reactants and products, in eV", "methods_and_checks": ["Plane-wave PAW DFT, with waves that fade out about a cutoff of 510 eV and end at 561, the one k-point (¼, ¼, ¼) and 0.01 eV of Gaussian smearing. A learned potential proposed each route, and r²SCAN and HSE06 each relaxed its ends and its elastic band, unless a member's note says otherwise. The other hybrids are single points on HSE06's path, and the other functionals on r²SCAN's. Each member has its own lowest route, so the partner atoms can differ, as well as what the series changes. A route has a start and an end. Each is this route's own local minimum, with the reactants or the products side by side, and their lowest form can lie well under it. A site alone was relaxed once from the clean stack's structure, with no search for lower forms. Against 10 measured activation energies of H₂'s reaction with dangling bonds and of the H's loss, with zero-point terms, HSE06 was 0.35 eV off on average (16% of their size). That missed our marks, but beat predicting no change between like cases. The others' mean misses were: HISS 0.36 eV (17%), r²SCAN 0.39 eV (18%). At the Si and Ge of a channel, its barriers counted from H₂ in the gas were on average 0.33 eV too low (21%), and its energies to free an H atom 0.48 eV too high (18%). Some of the measured barriers count from H₂ dissolved in the oxide, which could move that first error by 0.1 eV (6%) either way. Those are all in Si, SiGe, SiC or SiO₂, and no other material's, passivant's or step's energy was checked. On SiO₂ on relaxed Si₀.₂₅Ge₀.₇₅(001): The alloy's order has two planes of pure Ge and two of half Ge in turn, which a trend with depth will follow."], "members": [{"member": "a dangling bond on Ge, backed by two Ge and one Si, at H109, 0.5 Å into the Si₀.₂₅Ge₀.₇₅ from interface 2, relaxed Si₀.₂₅Ge₀.₇₅(001) under SiO₂", "note": "In HSE06 and r²SCAN the H that is given off ends bonded to Si10, and not as a free atom. In r²SCAN another route's start, with the reactants placed otherwise, lies 0.67 eV under this one's, so the barrier from there is that much higher.", "HSE06": 1.26, "HISS": 1.17, "LC-ωPBE": 1.1, "r²SCAN": 1.37, "r²SCAN+rVV10": 1.33, "RPBE": 1.52}, {"member": "a dangling bond on Ge, backed by two Ge and one Si, at H112, 0.5 Å into the Si₀.₂₅Ge₀.₇₅ from interface 2, relaxed Si₀.₂₅Ge₀.₇₅(001) under SiO₂", "note": "In HSE06 and r²SCAN the H that is given off ends bonded to Si15, and not as a free atom. In HSE06 the path passes a well of at least 0.43 eV, so it is more than one step, and only one of its tops was climbed. In r²SCAN the path passes a well of at least 0.63 eV, so it is more than one step, and only one of its tops was climbed.", "HSE06": 1.35, "HISS": 1.26, "LC-ωPBE": 1.19, "r²SCAN": 1.47, "r²SCAN+rVV10": 1.44, "RPBE": 1.61}, {"member": "a dangling bond on Ge, backed by two Si and one Ge, at H106, 0.9 Å into the Si₀.₂₅Ge₀.₇₅ from interface 1, relaxed Si₀.₂₅Ge₀.₇₅(001) under SiO₂", "note": "In HSE06 and r²SCAN the H that is given off ends bonded to Si97, and not as a free atom.", "HSE06": 1.28, "HISS": 1.2, "LC-ωPBE": 1.13, "r²SCAN": 1.38, "r²SCAN+rVV10": 1.35, "RPBE": 1.51}, {"member": "a dangling bond on Ge, backed by two Si and one Ge, at H107, 1.4 Å into the Si₀.₂₅Ge₀.₇₅ from interface 1, relaxed Si₀.₂₅Ge₀.₇₅(001) under SiO₂", "note": "In HSE06 and r²SCAN the H that is given off ends bonded to Si92, and not as a free atom.", "HSE06": 1.47, "HISS": 1.37, "LC-ωPBE": 1.27, "r²SCAN": 1.57, "r²SCAN+rVV10": 1.53, "RPBE": 1.77}], "agreement": {"margin": 0.05, "all methods": {"on_each_member's_sign": {"agree": 4, "disagree": 0}, "on_each_pair's_order": {"agree": 5, "disagree": 0, "too_close_to_tell": 1}}, "HISS against HSE06": {"on_each_member's_sign": {"agree": 4, "disagree": 0}, "on_each_pair's_order": {"agree": 5, "disagree": 0, "too_close_to_tell": 1}, "mean_difference": -0.09, "mean_absolute_difference_as_percent_of_the_mean_size": 6.7, "mean_absolute_difference_in_changes_between_members_as_percent_of_their_mean_size": 8.6}, "LC-ωPBE against HSE06": {"on_each_member's_sign": {"agree": 4, "disagree": 0}, "on_each_pair's_order": {"agree": 5, "disagree": 0, "too_close_to_tell": 1}, "mean_difference": -0.168, "mean_absolute_difference_as_percent_of_the_mean_size": 12.5, "mean_absolute_difference_in_changes_between_members_as_percent_of_their_mean_size": 21.4}, "r²SCAN against HSE06": {"on_each_member's_sign": {"agree": 4, "disagree": 0}, "on_each_pair's_order": {"agree": 5, "disagree": 0, "too_close_to_tell": 1}, "mean_difference": 0.107, "mean_absolute_difference_as_percent_of_the_mean_size": 8.0, "mean_absolute_difference_in_changes_between_members_as_percent_of_their_mean_size": 10.0}, "r²SCAN+rVV10 against HSE06": {"on_each_member's_sign": {"agree": 4, "disagree": 0}, "on_each_pair's_order": {"agree": 5, "disagree": 0, "too_close_to_tell": 1}, "mean_difference": 0.0725, "mean_absolute_difference_as_percent_of_the_mean_size": 5.4, "mean_absolute_difference_in_changes_between_members_as_percent_of_their_mean_size": 12.9}, "RPBE against HSE06": {"on_each_member's_sign": {"agree": 4, "disagree": 0}, "on_each_pair's_order": {"agree": 5, "disagree": 0, "too_close_to_tell": 1}, "mean_difference": 0.263, "mean_absolute_difference_as_percent_of_the_mean_size": 19.6, "mean_absolute_difference_in_changes_between_members_as_percent_of_their_mean_size": 30.0}}}]}